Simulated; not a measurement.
{"formula": "CuInSe2", "space_group": "I-42d", "property": "the electronic and static permittivities, Born charges and optical vibrations at Γ", "method": {"name": "the dielectric response, starting from the crystal as relaxed in B3LYP", "program": "our DFT code", "as_run": ["Our DFT code calculated the response to a field and the vibrations at Γ by perturbation theory in B3LYP, for the relaxed crystal. The force constants come from a coarser k-mesh than usual, on which soft polar vibrations come out too soft."], "in_general": "Perturbation theory gives the electronic permittivity and, except in most magnets, the Born charges. Where it can't take the ground state's functional, another stands in. Harmonic vibrations give the ions' part. Against measurements, r²SCAN's electronic permittivity was typically 5% off (HSE06's 2%), at worst 31% high or 66% low, and the top frequency 3%. Across 120 crystals, r²SCAN's static permittivity was typically 4% off below 20, and 21% above. Our DFT code gives the electrons' response and force constants. A repeat uses VASP. Our own scripts take slopes where runs give only forces or Berry phases, impose symmetry and sum rules, find the modes, and apply Gonze and Lee's formulas."}, "caution": "Some of these results are doubtful; see the notes after them.", "values": {"electronic_permittivity": null, "static_permittivity": null, "refractive_index": null, "birefringence": null, "lowest_optical_vibration_at_Γ_in_cm⁻¹": null, "highest_vibration_at_Γ_without_the_longitudinal_shift_in_cm⁻¹": null, "highest_vibration_at_Γ_with_the_longitudinal_shift_in_cm⁻¹": null}, "structure": {"cell": {"a": 5.932, "c": 11.913}, "sites": [["Cu", "4a", 0, 0, 0], ["In", "4b", 0, 0, 0.5], ["Se", "8d", 0.2294, 0.25, 0.125]], "relaxed_in": "B3LYP", "starting_structure": "a measured one from the Crystallography Open Database"}, "notes_on_the_results": {"notes": ["Our DFT code calculated the response to a field and the vibrations at Γ by perturbation theory in B3LYP, for the relaxed crystal. The force constants come from a coarser k-mesh than usual, on which soft polar vibrations come out too soft.", "This tool's values are printed only as calculated, and are too unsure to count as results. The response to a field didn't converge with the k-points of our usual mesh, and no finer one was run.", "Electronic permittivity ε∞, with the ions held: 8.02 in the plane of a and b and 7.95 along c, with a mean of 7.99. Well below the gap and above the vibrations, the mean gives a refractive index of 2.828, and the birefringence is 0.013, with the lower index for a field along c.", "Born charges in e, as means over directions: Cu +1.31, In +2.88, Se −2.09 (principal values −2.75, −1.84 and −1.69).", "Static permittivity, with the ions free and the cell held: 11.4 in the plane of a and b and 12.1 along c, with a mean of 11.6. Of the 3.60 that the ions add to the mean, 1.07 comes from the vibration at 190 cm⁻¹ (kinetic energy 53% Se and 47% In), 0.92 from that at 151 cm⁻¹ (58% Se and 33% Cu) and 0.72 from that at 150 cm⁻¹ (68% Se and 28% Cu). The lowest vibration that adds 0.1 or more is at 117 cm⁻¹ (72% Cu, 17% In and 11% Se), and adds 0.28. The polar vibrations' mean frequency, weighted by what each adds and taken over inverse squares, is 161 cm⁻¹. That leaves out those under 117 cm⁻¹, which together add only 0.05.", "Optical vibrations at Γ, without the longitudinal shift, in cm⁻¹: 58* (×2), 65*, 75* (×2), 75, 117* (×2), 138, 150* (×2), 151*, 152, 162, 181, 190* (×2), 196* (×2), 198*, 200. Those marked * are infrared-active. The lowest one's kinetic energy is 58% Cu, 26% Se and 16% In, and the highest one's 65% Se and 34% In. With the field that a long polar wave brings, the highest frequency in any direction is 219 cm⁻¹."], "on_the_method": {"caveats": ["This tool's values are printed only as calculated, and are too unsure to count as results."]}}, "run_times": {"this_calculation": ["Our DFT code, B3LYP DFPT Γ-point phonons with their ground state (8 atoms, 32 k-points): 18 min on 16 vCPUs (Intel Xeon).", "Our DFT code, B3LYP single point (8 atoms, 36 k-points): 45 s on 16 vCPUs (Intel Xeon).", "Our DFT code, B3LYP DFPT permittivity and Born charges with their ground state (8 atoms, 36 k-points): 5.8 min on 16 vCPUs (Intel Xeon).", "Together these used 6.4 vCPU-hours."]}}